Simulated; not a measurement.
{"formula": "TiW5", "space_group": "Cmmm", "property": "relaxed structure and formation energy", "method": {"name": "r²SCAN", "program": "our DFT code", "known_error": "On alloys and other crystals with few anions or none in our tests, it missed measured formation enthalpies by 0.05 eV per atom and volumes by 1.5% on average. Its competing phases and elements may have used one too. Put on one zero, their energies agreed within 0.13 meV per atom in nine of ten, but about one magnetic run in fifty ended in another state."}, "notes": ["A learned potential took the relaxation's first steps, and DFT finished it. No distortion of lower symmetry was looked for, except any that an order of spins or orbitals brings, so the crystal may be unstable against one.", "The values with spin–orbit coupling rest on a further run, with no atom moved. All the others leave it out. In our tests on six compounds, our DFT code and VASP differed by 0.01 eV per atom on average in the coupling's effect on the formation energy.", "The hull is built from a list of measured and predicted phases of these elements, in the same method. Most of those were relaxed by a learned potential and then loosely by DFT, which in a few left the potential's cell as it was.", "In our tests the cohesive energies of 22 transition metals missed by 0.4 eV per atom on average, and a compound carries its elements' errors in proportion.", "The states at the Fermi level are averaged over about 0.1 eV.", "A label such as W1 counts that element's sites, in the structure's order.", "The formation energy is relative to ω-Ti (lower in r²SCAN than its usual form) and bcc W."], "caution": "Some of these results are doubtful; see the notes after them.", "structure": {"cell": {"a": 4.466, "b": 9.499, "c": 4.468}, "sites": [["Ti", "2a", 0, 0, 0], ["W", "2c", 0.5, 0, 0.5], ["W", "4i", 0, 0.3303, 0], ["W", "4j", 0, 0.1674, 0.5]], "relaxed_in": "r²SCAN", "before_relaxation": {"source": "a guess, made by putting other elements into another crystal's structure, and relaxing or resizing it with learned potentials", "space_group": "Cmmm", "cell": {"a": 4.489, "b": 9.498, "c": 4.492}, "sites": [["Ti", "2a", 0, 0, 0], ["W", "2c", 0.5, 0, 0.5], ["W", "4i", 0, 0.3302, 0], ["W", "4j", 0, 0.1674, 0.5]]}}, "values": {"formation_energy_eV_per_atom": -0.078, "energy_above_hull_meV_per_atom": 0, "cohesive_energy_eV_per_atom": 7.5, "band_gap_eV": 0.0, "states_at_fermi_level_per_eV_per_atom": 0.44, "unenhanced_sommerfeld_coefficient_mJ_per_K2_per_mol_of_atoms": 1.03, "density_g_per_cm3": 16.94, "volume_Å3_per_atom": 15.8, "magnetic_order": "none", "formation_energy_with_spin_orbit_eV_per_atom": -0.064, "band_gap_with_spin_orbit_eV": 0.0, "states_at_fermi_level_with_spin_orbit_per_eV_per_atom": 0.49, "dimensions_of_bonding": 3, "is_polar": false, "nearest_neighbours_Å": {"W–W": 2.7, "Ti–W": 2.74}, "neighbours": {"Ti": "14 W (8 at 2.74 to 2.75 and 6 at 3.14 to 3.16 Å)", "W1": "10 W (4 at 2.74, 4 at 2.75 and 2 at 3.16 Å) and 4 Ti at 3.16 Å", "W2": "11 W (6 at 2.70 to 2.75 and 5 at 3.16 to 3.22 Å) and 3 Ti (2 at 2.75 and 1 at 3.14 Å)", "W3": "12 W (6 at 2.72 to 2.74 and 6 at 3.16 to 3.18 Å) and 2 Ti at 2.74 Å"}, "lowest_mixture_of_other_formulas": [{"formula": "TiW4", "space_group": "R-3m", "share_of_atoms": 0.556, "formation_energy_eV_per_atom": -0.085, "structure_is_from": "our own calculations"}, {"formula": "TiW7", "space_group": "P4/mmm", "share_of_atoms": 0.444, "formation_energy_eV_per_atom": -0.065, "structure_is_from": "OQMD"}], "energy_above_that_mixture_meV_per_atom": -2}, "notes_on_the_results": {"notes": ["Learned potentials relaxed some other structures of this formula and put them higher, and DFT didn't calculate them, so one may still be lower.", "The relaxed crystal is itself among the listed phases, one built by analogy with a form of TiTaW₄.", "No lower state came from starting with parallel or opposed spins."]}, "run_times": {"relaxation_and_ground_state": ["The learned potential PET-MAD, first guess at the structure, which DFT may not use (6 atoms): 9 s on 4 vCPUs (Intel Xeon).", "Our DFT code, r²SCAN single point, 9 runs: from 5 s (6 atoms, 96 k-points, spin-polarised) to 18 s (12 atoms, 160 k-points, spin-polarised, light settings) on 4 vCPUs (AMD EPYC), summing to 89 s.", "Our DFT code, r²SCAN single point, 2 runs (12 atoms, 192 k-points, spin-polarised, light settings): 11 to 12 s each on 16 vCPUs (AMD EPYC).", "Our DFT code, r²SCAN relaxation (6 atoms, 420 k-points, 6 steps): 14 s on 4 vCPUs (AMD EPYC).", "Our DFT code, r²SCAN relaxation (6 atoms, 972 k-points, 5 steps): 8 s on 16 vCPUs (AMD EPYC).", "Our DFT code, r²SCAN single point with band energies (6 atoms, 560 k-points, bands at 382 k-points): 8 s on 16 vCPUs (AMD EPYC).", "Our DFT code, r²SCAN single point with density of states (6 atoms, 300 k-points, 2,400-point k-mesh for the density of states): 13 s on 4 vCPUs (AMD EPYC).", "Our DFT code, r²SCAN+SOC single point with density of states (6 atoms, 300 k-points, 2,400-point k-mesh for the density of states): 19 s on 16 vCPUs (AMD EPYC).", "Together these used 24 vCPU-minutes."]}}